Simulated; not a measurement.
{"formula": "Ti2RhSi2", "space_group": "C2/m", "property": "relaxed structure and formation energy", "method": {"name": "r²SCAN", "program": "dft", "known_error": "On alloys and other crystals with few anions or none in our tests, it missed measured formation enthalpies by 0.05 eV per atom and volumes by 1.5% on average. Its competing phases and elements may have used any of our builds. Put on one zero, their energies agreed within 0.13 meV per atom in nine of ten, but about one magnetic run in fifty ended in another state."}, "notes": ["A learned potential took the relaxation's first steps, and DFT finished it. No distortion of lower symmetry was looked for, except any that an order of spins or orbitals brings, so the crystal may be unstable against one.", "The hull is built from a list of measured and predicted phases of these elements, in the same method. Most of those were relaxed by a learned potential and then loosely by DFT, which in a few left the potential's cell as it was.", "In our tests the cohesive energies of 22 transition metals missed by 0.4 eV per atom on average, and a compound carries its elements' errors in proportion.", "The states at the Fermi level are averaged over about 0.1 eV.", "A label such as Ti1 counts that element's sites, in the structure's order.", "The formation energy is relative to ω-Ti (lower in r²SCAN than its usual form), fcc Rh and diamond Si."], "values": {"formation_energy_eV_per_atom": -0.875, "energy_above_hull_meV_per_atom": 59, "cohesive_energy_eV_per_atom": 5.7, "band_gap_eV": 0.0, "states_at_fermi_level_per_eV_per_atom": 0.67, "unenhanced_sommerfeld_coefficient_mJ_per_K2_per_mol_of_atoms": 1.57, "density_g_per_cm3": 5.72, "volume_Å3_per_atom": 14.79, "magnetic_order": "none", "dimensions_of_bonding": 3, "is_polar": false, "nearest_neighbours_Å": {"Rh–Si": 2.3, "Ti–Si": 2.59}, "neighbours": {"Ti1": "6 Si (2 at 2.59, 2 at 2.66 and 2 at 2.81 Å), 4 Rh (2 at 2.79, 1 at 2.88 and 1 at 2.91 Å) and 5 Ti (1 at 3.16, 1 at 3.31 and 3 at 3.33 Å) [1 more Si at 3.31 Å]", "Ti2": "6 Si at 2.61 to 2.87 Å, 2 Rh at 2.97 Å and 7 Ti at 3.14 to 3.33 Å", "Rh": "4 Si (2 at 2.30, 1 at 2.39 and 1 at 2.40 Å), 6 Ti at 2.79 to 2.97 Å and 2 Rh at 2.91 Å", "Si1": "3 Rh (2 at 2.30 and 1 at 2.39 Å), 1 Si at 2.32 Å and 5 Ti (1 at 2.61, 2 at 2.66 and 2 at 2.81 Å)", "Si2": "1 Rh at 2.40 Å, 1 Si at 2.41 Å and 7 Ti at 2.59 to 2.87 Å"}, "lowest_mixture_of_other_formulas": [{"formula": "TiRhSi", "space_group": "Pnma", "share_of_atoms": 0.6, "formation_energy_eV_per_atom": -1.026, "structure_is_from": "the Materials Project"}, {"formula": "TiSi", "space_group": "Pnma", "share_of_atoms": 0.4, "formation_energy_eV_per_atom": -0.796, "structure_is_from": "the Materials Project"}], "energy_above_that_mixture_meV_per_atom": 59}, "structure": {"cell": {"a": 9.734, "b": 3.823, "c": 8.998, "beta": 117.92}, "sites": [["Ti", "4i", 0.0077, 0, 0.1793], ["Ti", "4i", 0.1827, 0, 0.5981], ["Rh", "4i", 0.2819, 0, 0.134], ["Si", "4i", 0.3657, 0, 0.9228], ["Si", "4i", 0.4715, 0, 0.6169]], "relaxed_in": "r²SCAN", "before_relaxation": {"source": "a calculated one from the Alexandria database", "space_group": "C2/m", "cell": {"a": 9.766, "b": 3.853, "c": 9.006, "beta": 117.77}, "sites": [["Ti", "4i", 0.0074, 0, 0.1796], ["Ti", "4i", 0.182, 0, 0.5977], ["Rh", "4i", 0.282, 0, 0.1349], ["Si", "4i", 0.3658, 0, 0.9214], ["Si", "4i", 0.4696, 0, 0.6162]]}}, "notes_on_the_results": {"notes": ["Another structure of this formula, one from Alexandria in space group P4/mbm, lies 57 meV per atom below the crystal. That structure has a formation energy of −0.932 eV per atom and 14.5 Å³ per atom, and is listed with 10 atoms in its primitive cell. On its own mesh of k-points, that structure's gap is zero in r²SCAN.", "No lower state came from starting with parallel or opposed spins."]}, "run_times": {"relaxation_and_ground_state": ["The learned potential PET-MAD, first guess at the structure, which DFT may not use (10 atoms): 11 s on 4 vCPUs (AMD EPYC).", "r²SCAN single point, 3 runs (10 atoms): from 14 s (240 k-points, light settings) to 22 s (72 k-points, spin-polarised) on 4 vCPUs (Intel Xeon), summing to 51 s.", "r²SCAN single point, 9 runs: from 6 s (10 atoms, 240 k-points, spin-polarised, light settings) to 30 s (20 atoms, 120 k-points, spin-polarised, light settings) on 16 vCPUs, summing to 2.4 min.", "r²SCAN relaxation (10 atoms, 288 k-points, 7 steps): 17 s on 16 vCPUs (Intel Xeon).", "r²SCAN single point with band energies (10 atoms, 300 k-points, bands at 432 k-points): 14 s on 16 vCPUs (Intel Xeon).", "Together these used 50 vCPU-minutes."]}}